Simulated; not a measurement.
{"title": "Selective deposition: MoCl₅ [molybdenum pentachloride] on a layer of the inhibitor NMe₃ [trimethylamine] on bare W(110)", "layer": {"each_molecule_binds_by": "NMe₃ → C₃H₈N* + ½ H₂", "molecules_in_the_full_cell": 5, "molecules_per_nm2": 3.4, "note": "The layer is taken as given here, whether or not it would form and last at a process's temperature."}, "notation": "A star marks what is bound to the surface, and an inhibitor's group is written as its formula in square brackets.", "series": [{"series": "Selective deposition: MoCl₅ [molybdenum pentachloride] on a layer of NMe₃ [trimethylamine] on each surface", "what_changes": "the surface"}, {"series": "Selective deposition: each precursor on a layer of NMe₃ [trimethylamine] on bare W(110)", "what_changes": "the precursor"}, {"series": "Selective deposition: MoCl₅ [molybdenum pentachloride] on a layer of each inhibitor on bare W(110)", "what_changes": "the inhibitor"}], "method": {"slab": "The slab was cut from the bulk crystal, with 4 atomic layers. The lowest 2 are held at the bulk's places. Its pattern was then repeated in a wider cell. Learned potentials proposed the layer's packing. For this record DFT relaxed all but the 42 held atoms of the slab's 144 (W₈₄C₁₅H₄₀N₅), in a periodic cell of 12.94 by 12.94 Å at 118° (1.48 nm²) that is 27.5 Å high. Those atoms and that height are the full layer's.", "dft": "Plane-wave PAW DFT, with a cutoff of 510 eV (around which the plane waves fade out), a 2×2 mesh of k-points shifted from Γ by 0.5 and 0.5 of a step, Gaussian smearing of 0.2 eV and a dipole correction. Each gas is one molecule in a box, at the same cutoff. Structures were converged on r²SCAN+rVV10's own forces, to 0.05 eV/Å, or at worst 0.1, unless a doubt says otherwise, by our optimiser, in which a learned potential only chooses the next point. Each energy is then a single point with a search for lower electronic states, magnetic ones included. The values in optB88-vdW and rev-vdW-DF2 are such single points on r²SCAN+rVV10's structures, and not those methods' own minima or saddles. The values on a finer k-mesh are single points on the same structures.", "search": "The structures were proposed by the potential PET-MAD (PET-MAD-S 1.6, learned from r²SCAN without spin), with D3(BJ) added. For binding, the whole precursor was dropped on the layer from up to 32 starts, and the lowest were briefly annealed with the layer. A reaction's own start counts as bound too, unless the potential's way in to it has a hump that would hinder it. A lower start behind such a hump is noted, or listed as a reaction if it binds by over 1.8 eV. Each search's energies count from the lowest, in DFT, of a few forms of the layer alone, among them any lower one that it had itself made. These reactions were searched, unless a note says otherwise: the sort that is fastest on the clean face and up to two others, at the roomiest places that the layer leaves, and the likeliest of a few sorts of attack on the inhibitor. For each, the precursor was lowered into the layer from up to 32 starts, held with its bonds half made, and annealed. The lowest structures were climbed to saddles, or scanned along those bonds. Where the top was low, the precursor was also drawn back out by stages, to look for a higher point on its way in. DFT then converged the best path's top and its products, but didn't follow the path between them. A saddle has a negative curvature in DFT along the reacting bonds, and may have soft unstable motions besides. Where none was reached, the top is a structure that springs held, without the springs' energy, which can lie above or below the true saddle. Where the way in has a top too, the values are for the one whose free energy at 500 K is estimated to be higher, and each rate takes whichever is higher by its own method and temperature. A second learned potential also annealed some of the best structures, and its structure is used where DFT found that clearly lower. A lower pose or path, or another reaction altogether, may exist.", "warnings": "The optimiser's points go through the program's interface for dynamics, which can warn of a trajectory's energy whenever the search jumps to an unrelated structure. A real change of electronic state at a given structure shows against its single point, and is then listed as a doubt.", "states": "All of these are r²SCAN+rVV10's, unless a key names another method. An atom's number is its place in the cell, and a bonded neighbour is any atom within about 1.3 times the sum of the covalent radii, which at a saddle can be a mere contact. Energies count from the surface before the step, with any arriving gas far away. Atoms' moments are Hirshfeld's. The dipole is the whole cell's, and is positive where its positive end is on top. The room above a site is the mean distance to the inhibitors' nearest heavy atom from points 1.5, 3 and 4.5 Å above it, each counted up to 6 Å. Positions are those of the precursor and the atoms that hold it, with the vacuum along +z.", "rates": "Rates are by transition-state theory, from each named method's energies on r²SCAN+rVV10's structures, with a value for each temperature. The spread is the range of the methods' logarithms. rev-vdW-DF2 and optB88-vdW are close kin, so their agreement shows little. Gases are ideal, with their translation, rigid rotation, symmetry number and spin. Vibrations from the clean face are r²SCAN+rVV10's harmonic ones for the same sort of state without the inhibitor, so they leave out any entropy that crowding takes. Estimated vibrations come from a rule of ours, which turns a gas's rigid motions into soft vibrations and is fitted to calculated ones, so their prefactors are only typical ones. On 919 calculated states, most of them outside that fit, it misses the free energy's thermal part by 12% on average (about 13-fold in a rate at 280 °C), and by far more with bulky ligands, so it's shifted to match a like calculated state where there is one. Every site is taken to cover 0.2 nm², to match the calculated one, to ignore its neighbours and to trap each molecule that strikes it while it's empty. Desorption follows from that by detailed balance. “At once” marks a constant over kT/h, about 10¹³ s⁻¹, where this theory fails and no spread is given. A reaction's rate is how fast an unreacted site is converted for good, if that were its only reaction. A product can fall back until its by-product leaves, or until a further step uses it up, which is assumed to take a second. Only the time that a site spends unreacted is counted, so a rate can exceed that step's. The rate includes the wait for a molecule, so it can't exceed the collisions, and methods that all reach that limit may still differ on the barrier. Tunnelling, other conformers and a weakly bound molecule's free gliding are left out, so the spread isn't the whole error. These are single steps on an ideal face, and not rates of growth."}, "known_errors": ["This method's transition states missed our check against measurements: r²SCAN+rVV10 put 18 of 19, mostly of small molecules on silicon and metals, lower against the gas than experiments do, and was off by 0.38 eV on average (76% of their mean size, or 3.7 decades in a rate at 250 °C), and rev-vdW-DF2 by 0.30 eV (59%). A second check judged r²SCAN+rVV10's mean errors by pass marks that we fixed beforehand. Its measurements are mostly of small molecules, and its desorptions mostly of weakly bound ones, near 200 K. The 55 free-energy barriers to desorption from metals were 22% off, mostly too high, which passes, but is no better than guessing one value for all (rev-vdW-DF2 was 30% off, mostly too low, and misses). Without Au and Ag r²SCAN+rVV10's error is 32%, which would miss. The 31 on bare oxides and graphite were 18% off, which passes (rev-vdW-DF2 was 29% off, and misses). The 20 prefactors of desorption were 1.5 decades off, mostly too high, which only just passes, but is no better than guessing one value for all. The 16 free-energy barriers to a first reaction on metals were 26% off, mostly too low, which misses (rev-vdW-DF2 was 26% off, mostly too low, and misses). The 14 free-energy barriers to a layer's decomposition on metals were 51% off, mostly too high, which misses, and is no better than guessing one value for all (rev-vdW-DF2 was 50% off, and misses). The worst was four times too high, in a perfect layer that left its fragments no free site, and 3 more layers gave no value. The 10 chances that a precursor reacts at a collision were 4.2 decades off, too high in 8, which misses, and is no better than guessing one value for all (rev-vdW-DF2 was 4.0 decades off, too high in 8, and misses). About half of those references are our estimates from the dose that saturates a face, whereas the calculation is for its best site. The 12 chances that H₂ or CH₄ reacts at a collision with a metal were 1.6 decades off, too high in 12, which passes (rev-vdW-DF2 was 1.0 decades off, too high in 10, and passes). The 43 full layers' densities were 27% off, which misses. On metals the outcome was right for 42 of 43 molecules that react on heating, and 18 of 27 that leave whole, which misses. Another 5 of its slowest cases hadn't ended. No rate was checked for a precursor of Mo, Ru or Hf, on a native oxide, or for any precursor on a layer.", "The layer is one packing in a small periodic cell, on an ideal slab, and a missing molecule repeats in every cell. A real layer has a range of gaps, and boundaries and dirt, and can spread aside to make room. A co-reactant can also change it, as by hydrolysing a silane's remaining ligands. So these numbers don't say whether a real film grows. No barrier in a layer has been checked against a measurement.", "Forty cases on layers were searched again, from another seed and with twice the effort. In r²SCAN+rVV10, 76 bound states moved by 0.06 eV on average (5% of the binding), and three were lower by 0.2 to 0.9 eV. 126 reactions' tops moved by 0.15 eV (13% of their mean distance from the gas's level): 12 were lower by 0.2 to 1.3 eV, and 14 higher by 0.2 to 1.0. So the fastest rate at 250 °C moved over a hundredfold on 17 of 75 faces. Both searches share their potentials and their rules for sites, and can miss the same path.", "Outside the rates, energies are electronic ones, extrapolated to no smearing, with no zero-point, thermal or entropy terms and no spin–orbit coupling. They hold for this slab and coverage, and the slab's size wasn't varied for this case.", "These are calculated steps on ideal slabs, and no forecast of whether or where a film grows, even where the methods agree. A rule that we built on such steps called 22 of 50 published cases of selective deposition rightly (44%), where always saying “no selectivity” gets 25."], "on_the_full_layer": {"the_layer_alone": {"room_above_the_roomiest_site_Å": 2.3, "work_function_eV": 2.27, "dipole_e_Å": 2.28}, "binding": {"value": {"quantity": "adsorption energy of the whole precursor, which is negative where it binds", "eV": {"r²SCAN+rVV10": -3.75, "optB88-vdW": -3.5, "rev-vdW-DF2": -3.42, "r²SCAN+rVV10 on a finer k-mesh": -3.73}, "agreement": "The slab's 3 methods with dispersion agree on the sign, and span 0.33 eV, or 9% of r²SCAN+rVV10's value."}, "held_by": "bonding of its Mo to the face's W, bonding of its Cl to the face's W and bonding of its Mo to an inhibitor's N", "shortest_distances_Å": {"its Cl to the face's W": 2.43, "its Mo to the face's W": 2.73}, "height_of_its_Mo_above_the_undisturbed_layer's_highest_heavy_atom_Å": -0.8, "bader_charge_of_the_bound_molecule_e": -2.03}, "reactions": [{"sort": "scission of its Mo–Cl bond", "equation": "MoCl₅ → MoCl₄* + Cl*", "outcome": "DFT converged a saddle, which in the learned potential leads from the whole precursor to the products. On the way in between the inhibitors, the potential found no hump that lay above both its own top of the reaction and a level 1.1 eV under the gas.", "values": [{"quantity": "energy of the saddle, from the layer and the gas apart", "eV": {"r²SCAN+rVV10": -3.48, "optB88-vdW": -3.25, "rev-vdW-DF2": -3.15, "r²SCAN+rVV10 on a finer k-mesh": -3.47}, "agreement": "The slab's 3 methods with dispersion agree on the sign, and span 0.33 eV, or 9% of r²SCAN+rVV10's value."}, {"quantity": "barrier, from the bound precursor to the saddle", "eV": {"r²SCAN+rVV10": 0.27, "optB88-vdW": 0.25, "rev-vdW-DF2": 0.28, "r²SCAN+rVV10 on a finer k-mesh": 0.26}, "agreement": "The slab's 3 methods with dispersion span 0.03 eV, or 11% of r²SCAN+rVV10's value."}, {"quantity": "that top less the same reaction's on the clean face, each from its own reactants apart, in its own cell and at its own best site, which needn't be the same one", "eV": {"r²SCAN+rVV10": 3.28, "optB88-vdW": 2.74, "rev-vdW-DF2": 2.99}, "agreement": "The slab's 3 methods with dispersion agree on the sign, and span 0.54 eV, or 16% of r²SCAN+rVV10's value."}, {"quantity": "reaction energy with all the products on the surface, from the layer and the gas apart", "eV": {"r²SCAN+rVV10": -3.55, "optB88-vdW": -3.21, "rev-vdW-DF2": -3.06, "r²SCAN+rVV10 on a finer k-mesh": -3.56}, "agreement": "The slab's 3 methods with dispersion agree on the sign, and span 0.49 eV, or 14% of r²SCAN+rVV10's value."}], "states": [{"state": "the reaction's top", "energy_eV": -3.48, "lengths_Å": {"Mo145–Cl146": 3.1, "Mo145–W80": 3.19, "Cl146–W80": 2.46}, "height_of_its_Mo_above_the_undisturbed_layer's_highest_heavy_atom_Å": -0.8, "bonded_neighbours_Å": {"W80": "Cl146 2.46, 10 W at 2.67 to 3.23, Mo145 3.19", "Mo145": "N134 2.38, Cl150 2.42, Cl147 2.46, Cl149 2.51, Cl148 2.57, W81 2.72, W76 3.16, W80 3.19", "Cl146": "W80 2.46, W75 2.59, W79 2.74"}, "bader_charges_e": {"W80": 0.21, "Mo145": 1.15, "Cl146": -0.67}, "work_function_eV": 3.37, "dipole_e_Å": 1.38}, {"state": "the products on the surface", "energy_eV": -3.55, "lengths_Å": {"Mo145–Cl146": 3.63, "Mo145–W80": 3.56, "Cl146–W80": 2.46}, "height_of_its_Mo_above_the_undisturbed_layer's_highest_heavy_atom_Å": -0.6, "bonded_neighbours_Å": {"W80": "Cl146 2.46, 10 W at 2.67 to 3.20", "Mo145": "N134 2.27, Cl147 2.41, Cl150 2.44, Cl149 2.51, Cl148 2.54, W81 2.74, W76 3.44", "Cl146": "W80 2.46, W75 2.56, W79 2.56"}, "bader_charges_e": {"W80": 0.17, "Mo145": 1.28, "Cl146": -0.67}, "moments_muB": {"cell": 1.59, "W80": -0.02, "Mo145": 1.53, "Cl146": 0.01}, "work_function_eV": 3.32, "dipole_e_Å": 1.42}], "positions_Å": {"the reaction's top": "W64 2.37 3.87 12.64; W75 -2.53 -1.09 12.64; W76 -2.74 1.62 12.70; W77 -2.88 4.44 12.61; W79 0.12 -2.75 12.68; W80 -0.01 0.07 12.71; W81 -0.22 2.76 12.67; W84 2.49 1.01 12.63; Mo145 -0.81 1.90 15.19; Cl146 -0.91 -1.15 14.66; Cl147 -2.57 0.99 16.64; Cl148 1.60 2.45 14.51; Cl149 -2.99 3.03 14.64; Cl150 0.54 1.23 17.09"}}], "not_searched": ["No further reaction was searched, since in the learned potential the precursor reacts freely with the face itself."], "note_on_the_rates": "The bound precursor hardly leaves at these temperatures, so its metal is taken up however slowly it then reacts.", "rates": {"celsius": [250, 400, 550], "gas_pressure_Pa": 10, "log10_collisions_with_a_site_per_second": [4.1, 4.1, 4.0], "the_whole_molecule": {"vibrations": "estimated", "entropy_of_adsorption_J_per_mol_K_at_400_C_and_1_bar": -207, "desorption": {"log10_prefactor_per_second_at_400_C": 18.7, "arrhenius_activation_energy_eV_at_400_C": {"r²SCAN+rVV10": 3.67, "rev-vdW-DF2": 3.34, "optB88-vdW": 3.42}, "log10_rate_constant_per_second": {"r²SCAN+rVV10": [-16.7, -8.8, -3.8], "rev-vdW-DF2": [-13.6, -6.4, -1.8], "optB88-vdW": [-14.3, -7.0, -2.3], "spread": [3.1, 2.4, 2.0]}}, "log10_share_of_sites_taken_if_it_did_not_react": {"r²SCAN+rVV10": [0.0, 0.0, 0.0], "rev-vdW-DF2": [0.0, 0.0, 0.0], "optB88-vdW": [0.0, 0.0, 0.0], "spread": [0.0, 0.0, 0.0]}}, "reactions": [{"equation": "MoCl₅ → MoCl₄* + Cl*", "note": "By r²SCAN+rVV10 at 250 °C its product mostly falls back, so its rate rests on the assumed further step, and would be higher if that is quicker.", "vibrations": "from the clean face and estimated", "over_its_transition_state_from_the_bound_molecule": {"log10_prefactor_per_second_at_400_C": 13.2, "arrhenius_activation_energy_eV_at_400_C": {"r²SCAN+rVV10": 0.33, "rev-vdW-DF2": 0.33, "optB88-vdW": 0.31}, "log10_rate_constant_per_second": {"r²SCAN+rVV10": [10.0, 10.7, 11.2], "rev-vdW-DF2": [10.0, 10.7, 11.2], "optB88-vdW": [10.2, 10.9, 11.3], "spread": [0.2, 0.2, 0.1]}}, "log10_reverse_rate_constant_per_second": {"r²SCAN+rVV10": [11.6, 11.7, 11.8], "rev-vdW-DF2": ["at once", 12.9, 12.8], "optB88-vdW": [12.7, 12.6, 12.5], "spread": [null, 1.2, 1.0]}, "log10_rate_of_first_reaching_its_product_per_site_per_second": {"r²SCAN+rVV10": [4.1, 4.1, 4.0], "rev-vdW-DF2": [4.1, 4.1, 4.0], "optB88-vdW": [4.1, 4.1, 4.0], "spread": [0.0, 0.0, 0.0]}, "log10_rate_per_site_per_second": {"r²SCAN+rVV10": [-1.5, -1.0, -0.6], "rev-vdW-DF2": [-3.1, -2.2, -1.6], "optB88-vdW": [-2.4, -1.7, -1.2], "spread": [1.6, 1.2, 1.0]}}]}}, "on_the_layer_with_one_molecule_missing": {"the_layer_alone": {"room_above_the_roomiest_site_Å": 3.4, "work_function_eV": 2.53, "dipole_e_Å": 2.06}, "binding": {"value": {"quantity": "adsorption energy of the whole precursor, which is negative where it binds", "eV": {"r²SCAN+rVV10": -4.7, "optB88-vdW": -4.12, "rev-vdW-DF2": -4.07, "r²SCAN+rVV10 on a finer k-mesh": -4.67}, "agreement": "The slab's 3 methods with dispersion agree on the sign, and span 0.63 eV, or 13% of r²SCAN+rVV10's value."}, "held_by": "bonding of its Mo to the face's W and bonding of its Cl to the face's W", "shortest_distances_Å": {"its Cl to the face's W": 2.39, "its Mo to the face's W": 2.59}, "height_of_its_Mo_above_the_undisturbed_layer's_highest_heavy_atom_Å": -0.8, "bader_charge_of_the_bound_molecule_e": -1.85}, "reactions": [{"sort": "scission of its Mo–Cl bond", "equation": "MoCl₅ → MoCl₄* + Cl*, where the product has changes beyond this equation (1 more Cl parted from the Mo)", "outcome": "DFT converged a saddle. On the way in between the inhibitors, the potential found no hump that lay above both its own top of the reaction and a level 1.1 eV under the gas.", "doubts": ["Some of these results are doubtful; see the notes after them."], "values": [{"quantity": "energy of the saddle, from the layer and the gas apart", "eV": {"r²SCAN+rVV10": -4.66, "optB88-vdW": -4.2, "rev-vdW-DF2": -4.16, "r²SCAN+rVV10 on a finer k-mesh": -4.65}, "agreement": "The slab's 3 methods with dispersion agree on the sign, and span 0.50 eV, or 11% of r²SCAN+rVV10's value."}, {"quantity": "barrier, from the bound precursor to the saddle", "eV": {"r²SCAN+rVV10": 0.04, "optB88-vdW": -0.08, "rev-vdW-DF2": -0.09, "r²SCAN+rVV10 on a finer k-mesh": 0.02}, "agreement": "The slab's 3 methods with dispersion disagree on the sign, and span 0.13 eV, about a value near zero."}, {"quantity": "that top less the same reaction's on the clean face, each from its own reactants apart, in its own cell and at its own best site, which needn't be the same one", "eV": {"r²SCAN+rVV10": 2.1, "optB88-vdW": 1.79, "rev-vdW-DF2": 1.98}, "agreement": "The slab's 3 methods with dispersion agree on the sign, and span 0.31 eV, or 15% of r²SCAN+rVV10's value."}, {"quantity": "reaction energy with all the products on the surface, from the layer and the gas apart", "eV": {"r²SCAN+rVV10": -5.76, "optB88-vdW": -5.36, "rev-vdW-DF2": -5.27, "r²SCAN+rVV10 on a finer k-mesh": -5.67}, "agreement": "The slab's 3 methods with dispersion agree on the sign, and span 0.49 eV, or 9% of r²SCAN+rVV10's value."}], "states": [{"state": "the reaction's top", "energy_eV": -4.66, "lengths_Å": {"Mo133–Cl136": 3.15, "Mo133–W69": 2.6, "Cl136–W74": 2.67}, "height_of_its_Mo_above_the_undisturbed_layer's_highest_heavy_atom_Å": -1.1, "bonded_neighbours_Å": {"W69": "Cl135 2.57, Mo133 2.60, 10 W at 2.68 to 3.23", "W74": "10 W at 2.65 to 3.30, Cl136 2.67, Mo133 2.69", "Mo133": "Cl137 2.40, Cl134 2.45, Cl135 2.50, Cl138 2.57, W69 2.60, W74 2.69, W73 2.90", "Cl136": "W78 2.48, W74 2.67, W77 2.90"}, "bader_charges_e": {"W69": 0.14, "W74": 0.23, "Mo133": 0.99, "Cl136": -0.65}, "moments_muB": {"cell": 0.73, "W69": -0.05, "W74": -0.05, "Mo133": 0.72, "Cl136": 0.01}, "work_function_eV": 3.58, "dipole_e_Å": 1.21}, {"state": "the products on the surface", "energy_eV": -5.76, "lengths_Å": {"Mo133–Cl136": 3.64, "Mo133–W69": 2.76, "Cl136–W74": 2.64}, "height_of_its_Mo_above_the_undisturbed_layer's_highest_heavy_atom_Å": -1.2, "bonded_neighbours_Å": {"W69": "Cl135 2.50, 10 W at 2.70 to 3.25, Mo133 2.76", "W74": "Cl138 2.59, Cl136 2.64, 10 W at 2.68 to 3.24, Mo133 3.32", "Mo133": "N86 2.32, Cl135 2.39, Cl134 2.47, Cl137 2.72, W73 2.50, W68 2.68, W69 2.76, W74 3.32", "Cl136": "W77 2.48, W78 2.52, W74 2.64"}, "bader_charges_e": {"W69": 0.26, "W74": 0.28, "Mo133": 0.9, "Cl136": -0.62}, "work_function_eV": 3.45, "dipole_e_Å": 1.31}], "positions_Å": {"the reaction's top": "W64 2.35 3.82 12.66; W69 4.83 4.90 12.62; W70 4.61 7.68 12.70; W73 7.57 3.21 12.75; W74 7.39 5.91 12.66; W77 10.08 4.31 12.63; W78 9.91 7.14 12.63; W79 7.12 8.73 12.75; Mo133 6.23 4.77 14.80; Cl134 6.21 5.10 17.23; Cl135 3.74 4.54 14.92; Cl136 9.10 6.07 14.71; Cl137 7.91 3.11 15.19; Cl138 5.93 7.33 14.87"}, "notes_on_the_results": {"doubts": ["Its saddle wasn't followed down to the reactants and the products.", "Bonds that the equation doesn't show have changed in the products on the surface (Mo133–Cl137 and Mo133–Cl138 parted), and its energy includes that."]}}], "not_searched": ["No further reaction was searched, since in the learned potential the precursor reacts freely with the face itself."], "note_on_the_rates": "The bound precursor hardly leaves at these temperatures, so its metal is taken up however slowly it then reacts.", "rates": {"celsius": [250, 400, 550], "gas_pressure_Pa": 10, "log10_collisions_with_a_site_per_second": [4.1, 4.1, 4.0], "the_whole_molecule": {"vibrations": "estimated", "entropy_of_adsorption_J_per_mol_K_at_400_C_and_1_bar": -207, "desorption": {"log10_prefactor_per_second_at_400_C": 18.7, "arrhenius_activation_energy_eV_at_400_C": {"r²SCAN+rVV10": 4.62, "rev-vdW-DF2": 3.99, "optB88-vdW": 4.04}, "log10_rate_constant_per_second": {"r²SCAN+rVV10": [-25.9, -15.9, -9.6], "rev-vdW-DF2": [-19.8, -11.2, -5.8], "optB88-vdW": [-20.3, -11.6, -6.1], "spread": [6.1, 4.7, 3.8]}}, "log10_share_of_sites_taken_if_it_did_not_react": {"r²SCAN+rVV10": [0.0, 0.0, 0.0], "rev-vdW-DF2": [0.0, 0.0, 0.0], "optB88-vdW": [0.0, 0.0, 0.0], "spread": [0.0, 0.0, 0.0]}}, "reactions": [{"equation": "MoCl₅ → MoCl₄* + Cl*, where the product has changes beyond this equation (1 more Cl parted from the Mo)", "vibrations": "from the clean face and estimated", "over_its_transition_state_from_the_bound_molecule": {"log10_prefactor_per_second_at_400_C": 13.2, "arrhenius_activation_energy_eV_at_400_C": {"r²SCAN+rVV10": 0.1}, "log10_rate_constant_per_second": {"r²SCAN+rVV10": [12.3, 12.5, 12.6], "rev-vdW-DF2": ["at once", "at once", "at once"], "optB88-vdW": ["at once", "at once", "at once"]}}, "log10_reverse_rate_constant_per_second": {"r²SCAN+rVV10": [1.7, 4.1, 5.5], "rev-vdW-DF2": [1.5, 3.9, 5.4], "optB88-vdW": [1.1, 3.6, 5.2], "spread": [0.6, 0.5, 0.3]}, "log10_chance_that_a_colliding_molecule_reacts_before_it_leaves": {"r²SCAN+rVV10": [0.0, 0.0, 0.0], "rev-vdW-DF2": [0.0, 0.0, 0.0], "optB88-vdW": [0.0, 0.0, 0.0], "spread": [0.0, 0.0, 0.0]}, "log10_rate_per_site_per_second": {"r²SCAN+rVV10": [4.1, 4.1, 4.0], "rev-vdW-DF2": [4.1, 4.1, 4.0], "optB88-vdW": [4.1, 4.1, 4.0], "spread": [0.0, 0.0, 0.0]}}]}}, "run_times": ["annealing of the layer with the learned potential PET-MAD and D3(BJ), 2 runs (132 to 144 atoms): 279 to 527 s each on 16 vCPUs (AMD EPYC, Intel Xeon).", "search for the precursor's poses on the layer with the learned potential PET-MAD and D3(BJ), 2 runs (138 to 150 atoms): 527 to 723 s each on 16 vCPUs (AMD EPYC).", "search for the precursor's reaction in the layer with the learned potential PET-MAD and D3(BJ), 2 runs (138 to 150 atoms): 3,207 to 5,214 s each on 16 vCPUs (AMD EPYC).", "r²SCAN+rVV10 relaxation of a molecule in the DFT code, with the learned potential PET-MAD choosing the steps (6 atoms): 102 s on 8 vCPUs (AMD EPYC).", "r²SCAN+rVV10 single point of a molecule in the DFT code, with a search for lower electronic states, 2 runs (6 atoms): 48 to 49 s each on 8 vCPUs (AMD EPYC).", "r²SCAN+rVV10 relaxation, with the learned potential PET-MAD choosing the steps, 5 runs (138 to 150 atoms): 435 to 2,263 s each on 32 vCPUs (AMD EPYC, Intel Xeon).", "anneals by molecular dynamics, and relaxations with a learned potential, and not DFT, 4 runs (138 to 150 atoms): 126 to 144 s each on one shared H100.", "r²SCAN+rVV10 single point, with a search for lower electronic states, 11 runs (132 to 150 atoms): 332 to 3,669 s each on 32 vCPUs (AMD EPYC, Intel Xeon).", "r²SCAN+rVV10 relaxation, with the learned potential PET-MAD choosing the steps, 3 runs (132 to 144 atoms): 60 to 297 s each on 16 vCPUs (AMD EPYC, Intel Xeon).", "r²SCAN+rVV10 single point, with a search for lower electronic states, 2 runs (132 to 144 atoms): 946 to 2,598 s each on 16 vCPUs (AMD EPYC, Intel Xeon).", "r²SCAN+rVV10 search for a saddle in the DFT code, with the learned potential PET-MAD choosing the steps, 3 runs (138 to 150 atoms): 1,622 to 3,654 s each on 32 vCPUs (AMD EPYC, Intel Xeon).", "rev-vdW-DF2 single point, with a search for lower electronic states, 5 runs (132 to 150 atoms): 402 to 1,734 s each on 16 vCPUs (AMD EPYC, Intel Xeon).", "optB88-vdW single point, with a search for lower electronic states, 5 runs (132 to 150 atoms): 417 to 887 s each on 16 vCPUs (AMD EPYC, Intel Xeon).", "rev-vdW-DF2 single point of a molecule in the DFT code, with a search for lower electronic states (6 atoms): 35 s on 8 vCPUs (AMD EPYC).", "optB88-vdW single point of a molecule in the DFT code, with a search for lower electronic states (6 atoms): 52 s on 8 vCPUs (AMD EPYC).", "rev-vdW-DF2 single point, with a search for lower electronic states, 3 runs (138 to 150 atoms): 199 to 1,127 s each on 32 vCPUs (AMD EPYC, Intel Xeon).", "optB88-vdW single point, with a search for lower electronic states, 3 runs (138 to 150 atoms): 236 to 709 s each on 32 vCPUs (AMD EPYC, Intel Xeon).", "r²SCAN+rVV10 single point, with a search for lower electronic states, 3 runs (138 to 150 atoms): 1,174 to 2,335 s each on 60 vCPUs (Intel Xeon)."]}